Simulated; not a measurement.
{"formula": "KUO2(CO3)", "space_group": "P6_3/mmc", "property": "band gap", "method": {"name": "HSE06, without phonons or spin–orbit coupling", "program": "dft", "known_error": "We have no test on such magnets, and in our tests on four magnetic dioxides of actinides HSE06 missed the measured gap by 0.3 eV on average."}, "notes": ["Whether the gap is direct is judged in the zone of the magnetic cell, which is twice as large as the crystal's primitive cell and folds its bands.", "Spin–orbit coupling, which is left out, splits a partly filled f shell, and may change this gap markedly.", "The remaining notes are on the crystal's structure and ground state.", "The ground state's moments on uranium are the spins alone, without the orbital moments that spin–orbit coupling brings. The real moments on uranium, and their order, may be quite different, or they may vanish.", "r²SCAN+U can choose the wrong magnetic order, or give one to a crystal that really has none."], "caution": "The crystal's structure or ground state is in some doubt; see the notes after the results.", "structure": {"cell": {"a": 5.123, "c": 10.176}, "sites": [["K", "2a", 0, 0, 0], ["U", "2c", "1/3", "2/3", 0.25], ["C", "2d", "1/3", "2/3", 0.75], ["O", "4f", "1/3", "2/3", 0.07], ["O", "6h", 0.8114, 0.6228, 0.25]], "relaxed_in": "r²SCAN+U (U = 1 eV on uranium)", "starting_structure": "a guess, made by putting other elements into another crystal's structure, and relaxing or resizing it with learned potentials"}, "values": {"band_gap_eV": 3.27, "gap_type": "indirect", "least_direct_gap_eV": 3.36, "band_gap_with_spin_orbit_eV": null, "sizes_of_the_largest_moments_within_atomic_spheres_μB": {"U": 0.73}}, "ground_state": {"method": "r²SCAN+U", "program": "dft", "energy_above_hull_meV_per_atom": 7, "band_gap_eV": 1.9, "band_gap_with_spin_orbit_eV": 1.56, "magnetic_order": "antiferromagnetic"}, "notes_on_the_results": {"notes": ["HSE06 with spin–orbit coupling isn't set up here for magnets. The change that the coupling makes in r²SCAN+U would leave a gap of 2.93 eV, but what it does to this partly filled shell there needn't hold in HSE06.", "The remaining notes are on the crystal's structure and ground state.", "An order of the f orbitals strains the crystal by up to 0.4% and shifts atoms by up to 0.01 Å, which is averaged out in the structure that is given."]}, "run_times": {"this_property": ["HSE06 single point with band energies, 2 runs (32 atoms, 15 k-points, bands at 6 k-points, spin-polarised): 4.6 to 11 min each on 16 vCPUs.", "PBEsol+U single point, 2 runs (32 atoms, 9 k-points, spin-polarised): 20 to 26 s each on 4 vCPUs (Intel Xeon).", "PBEsol+U search for the lowest filling of the orbitals (32 atoms, 9 k-points, spin-polarised, light settings): 95 s on 4 vCPUs (Intel Xeon).", "Together these used 4.3 vCPU-hours."]}}